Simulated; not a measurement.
{"formula": "LaPdSb", "space_group": "P6_3/mmc", "property": "phonon-limited electrical resistivity", "method": {"name": "An attempt at harmonic phonons and their coupling to the electrons by linear response in PBEsol, with spin–orbit coupling", "program": "dft", "known_error": "In our tests on 16 heavy metals it gave 0.6 to 1.3 times the measured resistivities, and typically 0.85 times."}, "notes": ["The second relaxation and the linear response have no dispersion forces.", "The second relaxation has no spin–orbit coupling.", "It's in PBEsol since we don't run r²SCAN's linear response with spin–orbit coupling."], "values": {"resistivity_300K_microohm_cm": null}, "structure": {"cell": {"a": 4.612, "c": 8.206}, "sites": [["La", "2a", 0, 0, 0], ["Pd", "2c", "1/3", "2/3", 0.25], ["Sb", "2d", "1/3", "2/3", 0.75]], "relaxed_in": "r²SCAN+rVV10", "starting_structure": "a calculated one from the Materials Project"}, "ground_state": {"method": "r²SCAN+rVV10", "program": "dft", "energy_above_hull_meV_per_atom": 0, "magnetic_order": "none"}, "notes_on_the_results": {"notes": ["No value is given. In PBEsol it has an imaginary harmonic phonon, of 6.3i meV at Γ. The crystal may distort, or be held by its atoms' own motion, or the functional may be wrong. In that phonon, Pd has 66% of the atoms' mean square displacement and Sb 33%. That displacement is 100% along c. Of the mean square motion between Pd and its nearest neighbours (Sb), nearly all is across the bonds. For the linear response, the crystal was first relaxed again in PBEsol, where its volume is 2.6% smaller."]}, "run_times": {"this_property": ["PBEsol single point, 2 runs (6 atoms): 4 s (75 k-points) and 9 s (726 k-points) on 4 vCPUs (AMD EPYC).", "PBEsol relaxation (6 atoms, 320 k-points, 5 steps): 9 s on 4 vCPUs (AMD EPYC).", "PBEsol+SOC DFPT electron–phonon coupling with its ground state, Boltzmann resistivity and Eliashberg equations, stopped early after an imaginary phonon (6 atoms, 144 k-points, 18-point q-mesh): 2.6 min on 60 vCPUs (AMD EPYC).", "Together these used 2.6 vCPU-hours."]}}